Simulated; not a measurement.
{"formula": "CoPaO4", "space_group": "P4/nbm", "property": "effective masses", "method": {"name": "r²SCAN+U without spin–orbit coupling or phonons, as the bare bands' conductivity masses, averaged over each edge's carriers at 300 K", "program": "The DFT code and BoltzTraP2 26.3.1"}, "notes": ["A carrier's mass is the harmonic mean over directions.", "The distance to the next band is the least at one k-point, among the states within 0.1 eV of the edge.", "The moments are held in their order, which a real crystal may have lost at 300 K. Another order, even of nearly the same energy, can halve or double a heavy mass.", "These masses can depend strongly on the U, and with the same U two codes differed by a quarter in one of our tests. Real carriers in such a crystal may hop as small polarons, which are left out.", "In reality an actinide's 5f bands are much changed by spin–orbit coupling and by correlation, which are left out, so the figures for any edge that is made of them are only a rough guide.", "Coordinates of k are in the reciprocal axes of the conventional cell.", "The remaining notes are on the crystal's structure and ground state.", "Few compounds of Pa have been made, so a missing competing phase is likelier than usual.", "In our tests on oxides, the gap in r²SCAN with a U missed measured ones by 0.5 eV on average, and was about as often too wide as too narrow.", "r²SCAN+U can choose the wrong magnetic order, or give one to a crystal that really has none."], "caution": "Some of these results are doubtful; see the notes after them.", "structure": {"origin_choice": 2, "cell": {"a": 5.326, "c": 4.983}, "sites": [["Co", "2c", 0.75, 0.25, 0], ["Pa", "2b", 0.25, 0.25, 0.5], ["O", "8m", 0.0653, 0.9347, 0.2576]], "relaxed_in": "r²SCAN+U (U = 2.3 eV on Co)", "starting_structure": "a calculated one from the Alexandria database"}, "values": {"electron_mass_mₑ": 7.9, "electron_masses_by_direction_mₑ": {"in the ab plane": 28, "along c": 3.2}, "electron_density_of_states_mass_mₑ": 13, "effective_density_of_conduction_states_at_300_K_per_cm3": 1.2e+21, "conduction_bottom_at": "near k = (0.37, 0.37, 0)", "distance_to_the_next_conduction_band_of_its_spin_eV": 0.61, "hole_mass_mₑ": 3.2, "hole_masses_by_direction_mₑ": {"in the ab plane": 3.2, "along c": 3.4}, "hole_density_of_states_mass_mₑ": 3.0, "effective_density_of_valence_states_at_300_K_per_cm3": 1.3e+20, "valence_top_at": "M", "distance_to_the_next_valence_band_of_its_spin_eV": 0.0}, "ground_state": {"method": "r²SCAN+U", "program": "dft", "energy_above_hull_meV_per_atom": 87, "magnetic_order": "antiferromagnetic"}, "notes_on_the_results": {"notes": ["The conduction band comes within 0.02 eV of its bottom at M too.", "The gap of these bands, 1.52 eV, is well under HSE06's, 2.86, but HSE06 can overstate the gaps of such compounds, so either may be the nearer."], "on_the_method": {"known_error": "We have no test on magnets or on bands as narrow as its electrons' and holes', whose masses depend strongly on the functional and the U, and whose real carriers often hop as small polarons."}}, "run_times": {"this_property": ["r²SCAN+U single point with band energies, 5 runs (12 atoms, 250 k-points, spin-polarised): from 24 s (bands at 44 k-points) to 44 s (bands at 48 k-points) on 16 vCPUs, summing to 2.9 min.", "r²SCAN+U single point with band energies (12 atoms, 250 k-points, bands at 1 k-point, spin-polarised): 2.0 min on 4 vCPUs (Intel Xeon).", "BoltzTraP2, band interpolation and Boltzmann transport (12 atoms, 12 bands, 300 irreducible k-points): 8 s on 4 vCPUs (AMD EPYC).", "Together these used 55 vCPU-minutes."]}}